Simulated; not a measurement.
{"formula": "ZrMnFe", "space_group": "Pm", "property": "Bader charges", "method": {"name": "r²SCAN, with Bader's analysis of the density", "program": "our DFT code", "known_error": "In our tests on over 100 crystals, our DFT code's and VASP's mean charges of an element differed by 0.01 e in the median, and by about 0.3 e at most, in perchlorates, where our DFT code's match a calculation with all the electrons."}, "notes": ["Sites are numbered by element in the order of the structure's list, and are given only where an element's atoms differ by 0.05 e or more.", "A Bader charge is not an oxidation state: in a salt it's usually smaller, and in an alloy it also counts how the atoms share the space.", "Our own script averages the atoms' charges, and gives any maximum of the density on a bond between two like atoms of a non-metal or metalloid to those atoms.", "Electrons between the atoms, as in an electride, count as an atom's unless the density has a maximum there.", "The remaining notes are on the crystal's structure and ground state.", "r²SCAN puts the magnetic metals Cr, Fe and Co too low in energy beside many of their compounds, so one that has been made can seem unstable, most of all where that element is among its competing phases.", "r²SCAN can give a metal moments that are too large, or that the real one lacks, and can choose the wrong order.", "r²SCAN's large moments on Mn made several metals' volumes over 5% too large in our tests."], "caution": "The crystal's structure or ground state is in some doubt; see the notes after the results.", "values": {"mean_charges_e": {"Zr": 1.24, "Mn": -0.47, "Fe": -0.77}, "charges_of_unlike_sites_e": {"Mn1": -0.51, "Mn2": -0.48, "Mn3": -0.44, "Fe1": -0.96, "Fe2": -0.71, "Fe3": -0.71, "Fe4": -0.71}, "mean_basin_volumes_Å3": {"Zr": 15.2, "Mn": 15.6, "Fe": 15.9}}, "structure": {"cell": {"a": 5.043, "b": 8.415, "c": 5.052, "beta": 119.55}, "sites": [["Zr", "2c", 0, 0.1904, 0], ["Zr", "2c", 0.3324, 0.3184, 0.6671], ["Mn", "1a", 0.043, 0, 0.5153], ["Mn", "1a", 0.525, 0, 0.5051], ["Mn", "2c", 0.6655, 0.2478, 0.3312], ["Fe", "1a", 0.5237, 0, 0.0003], ["Fe", "1b", 0.332, 0.5, 0.1663], ["Fe", "1b", 0.832, 0.5, 0.6659], ["Fe", "1b", 0.8331, 0.5, 0.1651]], "relaxed_in": "r²SCAN", "starting_structure": "a calculated one from the Alexandria database"}, "ground_state": {"method": "r²SCAN", "program": "our DFT code", "energy_above_hull_meV_per_atom": 54, "magnetic_order": "ferrimagnetic"}, "notes_on_the_results": {"notes": ["The remaining notes are on the crystal's structure and ground state.", "The crystal's relaxation began in space group Amm2 with 12 atoms in the primitive cell, and didn't keep that symmetry.", "Another structure of this formula, one from the Materials Project in space group Amm2, lies 12 meV per atom below the crystal.", "Against the structure on which the magnetic orders were first compared, the lowest one's relaxation strains the crystal by up to 1.4% and shifts atoms by up to 0.15 Å."]}, "run_times": {"this_property": ["Our DFT code, r²SCAN single point with Bader charges (12 atoms, 512 k-points, spin-polarised): 4.0 min on 16 vCPUs (AMD EPYC)."]}}